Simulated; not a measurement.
{"formula": "Ba2CuScO4", "space_group": "P4/mmm", "property": "electronic permittivity and Born charges", "method": {"name": "HSE06 perturbation theory, with the ions held, on the structure from r²SCAN", "program": "dft", "known_error": "In our tests of HSE06 on 19 crystals without moments, the electronic permittivity was typically 2% from the measured one, and at worst 35% too low."}, "notes": ["The indices and the reflectance, at normal incidence, hold well below the gap and above the vibrations, and the polarisability is by Clausius and Mossotti's relation. A single permittivity is a mean over directions, and the single index and the reflectance follow from the mean electronic permittivity. The principal indices are listed lowest first, and the birefringence is their spread.", "Tensors have x along a and y in the plane of a and b, and a Born tensor is that of the atom at its site's listed position, with a row for each direction of the field. An element's sites are numbered in the structure's order.", "The structure's stability wasn't tested in HSE06.", "The remaining notes are on the crystal's structure and ground state.", "r²SCAN puts Cu's and Ag's filled d levels too high, so such a compound's gap is typically 0.8 to 1.5 eV too narrow, and can close."], "values": {"electronic_permittivity": 4.06, "refractive_index": 2.02, "principal_refractive_indices": [2.003, 2.022, 2.022], "birefringence": 0.02, "reflectance_below_the_gap": 0.113, "electronic_polarisability_Å3_per_formula_unit": 16.4, "electronic_permittivity_tensor": [[4.09, 0, 0], [0, 4.09, 0], [0, 0, 4.01]], "born_charges_e": [{"site": "Ba", "mean": 2.68, "tensor": [[2.88, 0, 0], [0, 2.88, 0], [0, 0, 2.27]]}, {"site": "Cu", "mean": 0.23, "tensor": [[-0.62, 0, 0], [0, -0.62, 0], [0, 0, 1.94]]}, {"site": "Sc", "mean": 4.06, "tensor": [[4.16, 0, 0], [0, 4.16, 0], [0, 0, 3.87]]}, {"site": "O1", "mean": -2.7, "tensor": [[-3.59, 0, 0], [0, -2.47, 0], [0, 0, -2.04]]}, {"site": "O2", "mean": -2.13, "tensor": [[-1.62, 0, 0], [0, -1.62, 0], [0, 0, -3.14]]}]}, "structure": {"cell": {"a": 4.132, "c": 7.957}, "sites": [["Ba", "2g", 0, 0, 0.2675], ["Cu", "1c", 0.5, 0.5, 0], ["Sc", "1d", 0.5, 0.5, 0.5], ["O", "2e", 0, 0.5, 0.5], ["O", "2h", 0.5, 0.5, 0.2244]], "relaxed_in": "r²SCAN", "starting_structure": "a calculated one from the Materials Project"}, "ground_state": {"method": "r²SCAN", "program": "dft", "energy_above_hull_meV_per_atom": 0, "magnetic_order": "none"}, "run_times": {"this_property": ["HSE06 single point (8 atoms, 36 k-points): 8 s on 16 vCPUs (AMD EPYC).", "HSE06 DFPT permittivity and Born charges with their ground state (8 atoms, 36 k-points, further k-points of its own for the field's response): 23 s on 16 vCPUs (AMD EPYC).", "Together these used 8.3 vCPU-minutes."]}}